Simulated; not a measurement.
{"fragment": "SiBr3I", "formula": "SiBr3I", "face": "TaSi₂(10-12)", "about": "Part of a network of reactions for the thermal atomic layer deposition of TaSi2 on itself. The slab was cut from the crystal at rev-vdW-DF2's lattice (a = 4.800, c = 6.586 Å), and is 7.6 Å thick, with its lowest 52% of atoms held and Si outermost. In rev-vdW-DF2 it had the lowest surface energy of 24 endings of 6 low-index faces that aren't polar, each in its smallest cell, at chemical potentials midway between those of the film's equilibria with its two neighbouring solids. In rev-vdW-DF2's tests of this slab with Cl, CO and an adatom, a finer k-mesh than the energies' moved an energy of adsorption by up to 0.009 eV (0.6%), a wider cell (where the site was the same) by 0.01 eV (0.7%), and more held layers by 0.06 eV (3.8%), where the percentages are of those energies' mean size.", "method": "Plane-wave PAW DFT. rev-vdW-DF2 made the structures and vibrations, from starts that learned potentials proposed, and r²SCAN+rVV10, optB88-vdW and RPBE are single points on those structures. optB88-vdW is close kin to rev-vdW-DF2, so their agreement shows little, and RPBE has no dispersion, so it binds large fragments too weakly. A star marks what is adsorbed. Each fragment is alone in its cell on a clean face, where a film that grows is crowded and rough. Energies are electronic, with no zero-point energy unless they say so. The slab is Ta27Si60, with its lowest 45 atoms held, in a cell of 1.53 nm² by 27.5 Å, with a dipole correction. Its k-mesh is 2×2 shifted for structures and 3×3 shifted for energies, which are extrapolated from a Gaussian smearing of 0.2 eV. Each energy had a search for lower electronic states. rev-vdW-DF2's also tested for a magnet, and the other methods have spin only where it found one. Free molecules and solids were relaxed in rev-vdW-DF2 too, in cells and meshes of their own, and each method has one cutoff for them and the slab. Atoms count as bonded within 1.22 times the sum of their covalent radii plus 0.1 Å, and hollows of different stacking aren't told apart. Wavenumbers are with the slab held still, so by the reduced mass the stretch of a bond to one of its atoms is too low, by up to about half where that atom is much the lighter.", "search": "The learned potential PET-MAD relaxed 112 starts, which were made by bringing the free molecule down onto the face, so a form that lies behind a barrier isn't among them. It then tried 96 changes to the lowest. Another learned potential relaxed 144 more starts. DFT relaxed 5 of the proposed structures.", "known_errors": ["Against 9 binding energies of H, O and small molecules on Ru, Rh and Ir, derived from measurements, the mean absolute error was 0.33 eV (29% of the mean size) in rev-vdW-DF2, 0.49 (43%) in r²SCAN+rVV10, 0.33 (29%) in optB88-vdW and 0.29 (25%) in RPBE. In rev-vdW-DF2, all of them were too strong. RPBE's error is mostly that of NH₃ and two alkanes, which it binds too weakly or not at all. In rev-vdW-DF2, 7 differences between them of over 0.2 eV (0.61 on average) were 25% off, and 100% had the right sign. So rev-vdW-DF2 missed our pass mark (0.2 eV and 25%, with differences under 50% off and 85% right in sign). Trends between faces are barely tested. No measured case had a halogen, a precursor or a large ligand, or was on Mo or a compound.", "A random 75 early fragments were searched again, about three times as hard and from another seed. In rev-vdW-DF2 that found a state over 0.1 eV lower (3% of a mean formation energy) in 6 of them, by at most 0.8 eV. The larger ones among them had had about 50 to 65 starts on PET-MAD, where later ones have 112."], "adsorption_energy_eV": {"reaction": "SiBr3I(g) → SiBr3I*", "rev-vdW-DF2": -0.58, "r²SCAN+rVV10": -0.56, "optB88-vdW": -0.64, "RPBE": 0.34, "range": "0.98 eV, 185% of their mean size (0.08 eV without RPBE)", "signs": "differ, but only by RPBE's"}, "formation_energy_eV": {"reaction": "3 HBr(g) + SiH4(g) + HI(g) → SiBr3I* + 4 H2(g)", "rev-vdW-DF2": -3.48, "r²SCAN+rVV10": -3.58, "optB88-vdW": -3.63, "RPBE": -2.21, "range": "1.42 eV, 44% of their mean size (0.15 eV without RPBE)", "signs": "agree"}, "desorption": {"about": "Whole, by detailed balance with an ideal gas, assuming that every collision sticks with no barrier, on 15 sites a nm². It may react sooner. The adsorbate's atoms vibrate harmonically on a rigid slab, with imaginary modes and those under 50 cm⁻¹ raised to that, which understates the entropy of what is loosely bound.", "°C": [200, 300, 400], "rev-vdW-DF2_zero_point_change_on_adsorbing_eV": 0.01, "free_energy_of_adsorption_at_10_Pa_eV": {"rev-vdW-DF2": [0.75, 1.01, 1.27], "r²SCAN+rVV10": [0.77, 1.04, 1.3], "optB88-vdW": [0.69, 0.95, 1.21]}, "log10_rate_constant_per_s": {"rev-vdW-DF2": [11.6, 12.5, 13.1], "r²SCAN+rVV10": [11.9, 12.7, 13.2], "optB88-vdW": [10.9, 11.9, 12.6], "range": [1.0, 0.8, 0.6]}, "unbound_at_this_structure_or_too_weakly_bound_for_a_rate_in": ["RPBE"]}, "in_rev-vdW-DF2": {"bonded": "I to 1 Ta", "bonds_to_the_slab_Å": {"I5–Ta(s)": [3.01]}, "own_bonds_Å": {"Br1–Si2": 2.23, "Si2–Br3": 2.22, "Si2–Br4": 2.22, "Si2–I5": 2.58}, "bader_charge_e": -0.11, "bader_charges_e": {"Br1": -0.62, "Si2": 2.01, "Br3": -0.62, "Br4": -0.61, "I5": -0.27}, "work_function_eV": {"clean": 4.94, "with_it": 4.7}, "d_band_centre_of_the_bonded_atoms_when_clean_eV": 0.62, "largest_move_of_a_slab_atom_Å": 0.11, "wavenumbers_cm-1": "9 16 20 31 35 47 70 87 90 107 115 177 370 442 452", "poses_and_their_eV_above_it_on_the_structures_mesh": [["I to 1 Ta", 0.0], ["no bond to the slab", 0.04]], "structure_Å": "Br1 0.00 0.00 2.97; Si2 -1.85 0.96 3.75; Br3 -1.60 3.16 3.74; Br4 -2.25 0.25 5.82; I5 -3.82 0.22 2.26; Ta(s) -3.22 0.18 -0.69"}, "run_times": ["a search for a fragment's poses with the learned potential PET-MAD (92 atoms): 519 s on 16 vCPUs (Intel Xeon).", "relaxations with a learned potential, and not DFT (92 atoms): 26 s on one shared H100.", "rev-vdW-DF2 relaxation of a slab, 6 runs (87 to 92 atoms): 36 to 1,153 s each on 16 vCPUs (AMD EPYC, Intel Xeon).", "rev-vdW-DF2 single point on a slab, with a search for lower electronic states, 3 runs (87 to 92 atoms): 43 to 1,071 s each on 16 vCPUs (AMD EPYC, Intel Xeon).", "r²SCAN+rVV10 single point on a slab, with a search for lower electronic states, 2 runs (87 to 92 atoms): 307 to 309 s each on 16 vCPUs (AMD EPYC).", "optB88-vdW single point on a slab, with a search for lower electronic states, 2 runs (87 to 92 atoms): 106 to 273 s each on 16 vCPUs (AMD EPYC, Intel Xeon).", "RPBE single point on a slab, with a search for lower electronic states, 2 runs (87 to 92 atoms): 67 to 83 s each on 16 vCPUs (AMD EPYC).", "rev-vdW-DF2 force constants of an adsorbate by finite differences in the DFT code (92 atoms): 626 s on 16 vCPUs (AMD EPYC)."]}